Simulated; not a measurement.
{"formula": "C12H12N2S2", "space_group": "P2_1", "property": "band gap", "method": {"name": "HSE06, without phonons or spin–orbit coupling, but for the values that name the coupling", "program": "dft", "known_error": ""}, "notes": ["Coordinates of k are in the reciprocal axes of the conventional cell."], "structure": {"cell": {"a": 6.418, "b": 7.087, "c": 12.826, "beta": 100.44}, "sites": [["C", "2a", 0.0017, 0, 0.4037], ["C", "2a", 0.0474, 0.5801, 0.2321], ["C", "2a", 0.0892, 0.0229, 0.8644], ["C", "2a", 0.1462, 0.9666, 0.5018], ["C", "2a", 0.1634, 0.5754, 0.7807], ["C", "2a", 0.2155, 0.4777, 0.6154], ["C", "2a", 0.2398, 0.8726, 0.035], ["C", "2a", 0.3068, 0.0377, 0.889], ["C", "2a", 0.3096, 0.5213, 0.7209], ["C", "2a", 0.3926, 0.9519, 0.9867], ["C", "2a", 0.3718, 0.6079, 0.3476], ["C", "2a", 0.4757, 0.9469, 0.6125], ["H", "2a", -0.0329, 0.6407, 0.2933], ["H", "2a", 0.0732, 0.9104, 0.5668], ["H", "2a", 0.1909, 0.6187, 0.8628], ["H", "2a", 0.2605, 0.7951, 0.1088], ["H", "2a", 0.3036, 0.4336, 0.5552], ["H", "2a", 0.2743, 0.6431, 0.407], ["H", "2a", 0.4012, 0.1038, 0.8373], ["H", "2a", 0.3826, 0.9098, 0.6736], ["H", "2a", 0.4314, 0.3213, 0.4], ["H", "2a", 0.4781, 0.517, 0.7514], ["H", "2a", 0.4659, 0.7335, 0.3377], ["H", "2a", 0.4399, 0.4451, 0.981], ["N", "2a", 0.2478, 0.5579, 0.2461], ["N", "2a", 0.345, 0.9956, 0.5123], ["S", "2a", 0.0091, 0.4012, 0.0381], ["S", "2a", 0.0889, 0.0751, 0.2907]], "relaxed_in": "r²SCAN+rVV10", "starting_structure": "a measured one from the Crystallography Open Database"}, "values": {"band_gap_eV": 3.72, "gap_type": "indirect", "valence_top_at": "zone-boundary point k = (0.5, 0, 0)", "conduction_bottom_at": "zone-boundary point k = (0, 0, 0.5)", "least_direct_gap_eV": 3.8, "least_direct_gap_at": "zone-boundary point k = (0.5, 0, 0)", "band_gap_with_spin_orbit_eV": 3.72}, "ground_state": {"method": "r²SCAN+rVV10", "program": "dft", "energy_above_hull_meV_per_atom": 241, "band_gap_eV": 2.96, "magnetic_order": "none"}, "notes_on_the_results": {"notes": ["Spin–orbit coupling doesn't change the gap in r²SCAN on this structure, and so is taken not to change HSE06's.", "The remaining notes are on the crystal's structure and ground state.", "Its volume ends 7% smaller than in the measured structure from which it began. The calculation leaves out thermal and zero-point expansion."]}, "run_times": {"this_property": ["HSE06 single point with band energies (56 atoms, 24 k-points, bands at 4 k-points): 39 s on 32 vCPUs (AMD EPYC).", "r²SCAN single point, 2 runs (56 atoms): 11 s (24 k-points) and 19 s (72 k-points) on 16 vCPUs (AMD EPYC).", "r²SCAN single point with band energies, 2 runs (56 atoms, 24 k-points): 21 s (bands at 23 k-points) and 29 s (bands at 56 k-points) on 16 vCPUs (AMD EPYC).", "r²SCAN+SOC single point with band energies (56 atoms, 24 k-points, with a search for the band edges over many further k-points): 1.8 min on 16 vCPUs (AMD EPYC).", "Together these used 71 vCPU-minutes.", "Of these, the runs added for a study of the band edges with spin–orbit coupling (methods run: r²SCAN, r²SCAN+SOC) used 51 vCPU-minutes.", "A calculation may also rest on runs that weren't added for it."]}}